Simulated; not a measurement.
{"formula": "Na8CeSi6O18", "space_group": "R-3m", "property": "band gap", "method": {"name": "HSE06, without phonons or spin–orbit coupling, but for the values that name the coupling", "program": "dft", "known_error": "In our three tests on gaps that end in an empty f level, HSE06 without spin–orbit coupling lay 0 to 1.1 eV above the measured optical gap."}, "notes": ["Coordinates of k are in the reciprocal axes of the conventional cell."], "values": {"band_gap_eV": 3.95, "gap_type": "direct", "valence_top_at": "Γ", "conduction_bottom_at": "Γ", "least_direct_gap_eV": 3.95, "band_gap_with_spin_orbit_eV": 3.87}, "structure": {"cell": {"a": 10.471, "c": 13.319}, "sites": [["Na", "6c", 0, 0, 0.2512], ["Na", "9d", 0.5, 0, 0.5], ["Na", "9e", 0.5, 0, 0], ["Ce", "3a", 0, 0, 0], ["Si", "18h", 0.1497, 0.8503, 0.5666], ["O", "18g", 0.2511, 0, 0.5], ["O", "18h", 0.0943, 0.9057, 0.1075], ["O", "18h", 0.1141, 0.8859, 0.675]], "relaxed_in": "r²SCAN", "starting_structure": "a measured one from the Crystallography Open Database"}, "ground_state": {"method": "r²SCAN", "program": "dft", "energy_above_hull_meV_per_atom": 12, "band_gap_eV": 2.25, "magnetic_order": "none"}, "notes_on_the_results": {"notes": ["The conduction bands are as low at the zone-boundary point k = (0, 0, 1.5), to within 0.01 eV.", "The gap with spin–orbit coupling is HSE06's, less the 0.08 eV that the coupling takes from the gap in r²SCAN on this structure."]}, "run_times": {"this_property": ["HSE06 single point with band energies (33 atoms, 3×3×3 k-mesh, bands at 3 k-points): 2.4 min on 16 vCPUs (AMD EPYC).", "r²SCAN+SOC single point with band energies (33 atoms, 3×3×3 k-mesh, with a search for the band edges over many further k-points): 4.4 min on 16 vCPUs (AMD EPYC).", "Together these used 1.8 vCPU-hours.", "Of these, the runs added for a study of the band edges with spin–orbit coupling (methods run: r²SCAN+SOC) used 71 vCPU-minutes.", "A calculation may also rest on runs that weren't added for it."]}}